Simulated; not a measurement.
{"formula": "CsPb2Br5", "space_group": "I4/mcm", "property": "relaxed structure and ground state", "method": {"name": "PBE", "program": "dft", "in_general": "The crystal is relaxed with density functional theory in a plane-wave PAW code, using PBE, a GGA functional, with spin. DFT starts from a learned potential's guess (PET-MAD or PET-OMat) where that lies near the starting structure, and from the starting structure too where the guess goes far. A few collinear magnetic orders are tried wherever a moment survives, and the relaxation keeps the starting symmetry unless such an order lowers it. All this is at 0 K, for perfectly ordered crystals, without zero-point energy, spin–orbit coupling, a Hubbard U or long-range dispersion forces.", "caveats": ["Spin–orbit coupling, which is left out, may narrow this gap. In our tests on 186 insulators with lead, pooled over methods from PBE and r²SCAN to hybrids and G₀W₀, it took 0.3 eV off the gap in the median, and up to 1.4."]}, "values": {"volume_Å3_per_atom": 37.2, "density_g_per_cm3": 5.28, "formation_energy_eV_per_atom": -1.174, "band_gap_eV": 3.08, "least_direct_gap_eV": 3.17, "magnetic_order": "none"}, "structure": {"cell": {"a": 8.607, "c": 16.068}, "sites": [["Cs", "4a", 0, 0, 0.25], ["Pb", "8h", 0.1693, 0.6693, 0], ["Br", "4c", 0, 0, 0], ["Br", "16l", 0.1535, 0.6535, 0.3765]], "relaxed_in": "PBE", "starting_structure": "a calculated one from the Materials Project", "before_relaxation": {"space_group": "I4/mcm", "cell": {"a": 8.537, "c": 15.586}, "sites": [["Cs", "4a", 0, 0, 0.25], ["Pb", "8h", 0.1674, 0.6674, 0], ["Br", "4c", 0, 0, 0], ["Br", "16l", 0.1538, 0.6538, 0.3736]]}}, "notes_on_the_results": {"notes": ["Relaxed CsPb₂Br₅: space group I4/mcm, 16 atoms in the primitive cell, 37.20 Å³ per atom, 5.28 g/cm³", "Neighbours: Cs has 10 Br (8 at 3.84 and 2 at 4.02 Å). Pb has 8 Br (2 at 2.93, 2 at 3.20 and 4 at 3.42 Å). Br1 has 4 Pb at 3.20 Å and 2 Cs at 4.02 Å. Br2 has 3 Pb (1 at 2.93 and 2 at 3.42 Å) and 2 Cs at 3.84 Å.", "Formation energy: −1.174 eV per atom, from bcc Cs (space group Im-3m), fcc Pb (space group Fm-3m) and solid Br₂ (space group Cmce).", "Magnetism: no moments survive from a start with parallel spins.", "Band gap (PBE): 3.08 eV, indirect, from a point near k = (0.5, 0, 0.03) to the zone-boundary point k = (0, 0, 1). The least direct gap is 3.17 eV, at the zone-boundary point k = (0, 0, 1). Spin–orbit coupling, which is left out, may narrow this gap. In our tests on 186 insulators with lead, pooled over methods from PBE and r²SCAN to hybrids and G₀W₀, it took 0.3 eV off the gap in the median, and up to 1.4. Here k is in the reciprocal axes of the conventional cell."]}, "run_times": {"this_calculation": ["The learned potential PET-MAD, first guess at the structure, which DFT may not use (16 atoms): 8 s on 4 vCPUs (AMD EPYC).", "PBE single point (16 atoms, 16 k-points, spin-polarised): 8 s on 4 vCPUs (AMD EPYC).", "PBE relaxation (16 atoms, 16 k-points, 7 steps): 15 s on 4 vCPUs (AMD EPYC).", "PBE relaxation (16 atoms, 75 k-points, 2 steps): 8 s on 16 vCPUs (AMD EPYC).", "PBE single point with band energies, 2 runs (16 atoms, 16 k-points): 14 s (bands at 38 k-points) and 17 s (bands at 31 k-points) on 4 vCPUs (AMD EPYC).", "Together these used 6.3 vCPU-minutes."]}}